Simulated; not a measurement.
{"formula": "C10H16N2O8Pd", "space_group": "P1", "property": "spin–orbit splittings at the band edges", "method": {"name": "r²SCAN with spin–orbit coupling", "program": "dft", "known_error": "In our tests on 11 semiconductors with no atom heavier than tellurium, r²SCAN's split-off energies were typically 5% under the measured ones (in Carrier and Wei, arXiv:cond-mat/0403409), while its gaps are usually too narrow, and its spin splittings have had only one test against measurement (Sakano et al., arXiv:1205.3005)."}, "notes": ["The bands, and so the gap, were made self-consistent with spin–orbit coupling, with no atom moved.", "Coordinates of k are in the reciprocal axes of the conventional cell.", "The remaining notes are on the crystal's structure and ground state.", "In a crystal of molecules, the gap in r²SCAN+rVV10 was typically 35 to 45% narrower than by G₀W₀ in our tests."], "structure": {"cell": {"a": 4.812, "b": 5.112, "c": 13.15, "alpha": 92.73, "beta": 100.62, "gamma": 104.94}, "sites": [["N", "1a", 0.0037, 0.0105, 0.0021], ["N", "1a", 0.1488, 0.4151, 0.8167], ["H", "1a", -0.0354, 0.2576, 0.7871], ["H", "1a", 0.0959, 0.8152, 0.1345], ["H", "1a", 0.1813, 0.1771, 0.0286], ["H", "1a", 0.2655, 0.8567, 0.5621], ["H", "1a", 0.2997, 0.3356, 0.8607], ["H", "1a", 0.3075, 0.4067, 0.3458], ["H", "1a", 0.4212, 0.4268, 0.7059], ["H", "1a", 0.5506, 0.1717, 0.4612], ["H", "1a", 0.5843, 0.0716, 0.12], ["H", "1a", 0.6195, 0.7242, 0.2502], ["H", "1a", 0.8379, 0.0829, 0.9636], ["H", "1a", 0.8821, 0.647, 0.6682], ["H", "1a", 0.9488, 0.2504, 0.1748], ["H", "1a", 0.8954, 0.3237, 0.6208], ["H", "1a", 0.9692, 0.9249, 0.3107], ["H", "1a", 0.9146, 0.6909, 0.4923], ["Pd", "1a", 0.0722, 0.7137, 0.9074], ["C", "1a", 0.0238, 0.5358, 0.6401], ["C", "1a", 0.1065, 0.656, 0.5426], ["C", "1a", 0.2393, 0.487, 0.4805], ["C", "1a", 0.278, 0.5414, 0.7305], ["C", "1a", 0.4579, 0.8318, 0.7684], ["C", "1a", 0.6173, 0.0923, 0.3263], ["C", "1a", 0.68, 0.603, 0.044], ["C", "1a", 0.76, 0.934, 0.264], ["C", "1a", 0.794, 0.0475, 0.1606], ["C", "1a", 0.9053, 0.8702, 0.0908], ["O", "1a", 0.2041, 0.5234, 0.3808], ["O", "1a", 0.3737, 0.3292, 0.5192], ["O", "1a", 0.4005, 0.9434, 0.8501], ["O", "1a", 0.458, 0.2285, 0.2858], ["O", "1a", 0.462, 0.5069, 0.0805], ["O", "1a", 0.6429, 0.9561, 0.7217], ["O", "1a", 0.6694, 0.07, 0.4268], ["O", "1a", 0.7362, 0.4856, 0.9635]], "relaxed_in": "r²SCAN+rVV10", "starting_structure": "a measured one from the Crystallography Open Database"}, "values": {"r²SCAN_gap_without_the_coupling_eV": 3.01, "r²SCAN_gap_with_the_coupling_eV": 2.96, "valence_top_at": "near k = (0.04, 0.38, 0.04)", "conduction_bottom_at": "near k = (0.33, −0.42, 0.29)", "valence_spin_splitting_meV": 16, "valence_spin_splitting_coefficient_α_eV_Å": 0.09, "conduction_spin_splitting_meV": 2}, "ground_state": {"method": "r²SCAN+rVV10", "program": "dft", "energy_above_hull_meV_per_atom": 139, "magnetic_order": "none"}, "notes_on_the_results": {"notes": ["Without the coupling, neither edge is a threefold level that lies clear of the other bands, so no split-off energy is given.", "Spins at the valence edge: the band's two branches lie 16 meV apart. The edge lies 0.155 Å⁻¹ from the zone-boundary point k = (0, 0.5, 0), where time reversal makes them meet, and 4.6 meV higher than the band there. Near that point they part by 2αk, with a linear coefficient α of 0.09 eV Å roughly along [3 −1 0] and next to nothing across it. The spins keep mostly to one axis, roughly along [0 3 1]. Their component along it makes up 100% of their squared length, with each direction of k weighted by its splitting squared. Rashba's pattern makes up 38% of the spins' squared length, with the same weights.", "Spins at the conduction edge: the band's two branches lie 1.8 meV apart. The edge is a valley away from the k-points at which time reversal makes them meet, so it has no linear coefficient."]}, "run_times": {"this_property": ["r²SCAN single point, 2 runs (37 atoms): 4 s (36 k-points) and 27 s (160 k-points) on 16 vCPUs.", "r²SCAN single point with band energies, 2 runs (37 atoms, 36 k-points): 14 s (bands at 46 k-points) and 23 s (bands at 159 k-points) on 16 vCPUs (AMD EPYC).", "r²SCAN+SOC single point with band energies (37 atoms, 36 k-points, with a search for the band edges over many further k-points): 67 s on 16 vCPUs (AMD EPYC).", "Together these used 36 vCPU-minutes."]}}